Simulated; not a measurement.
{"formula": "FrIF6", "space_group": "R-3", "property": "electric field gradients and quadrupole couplings", "method": {"name": "r²SCAN", "program": "dft", "known_error": "In our tests on 74 crystals, 83 quadrupole couplings of various elements lay typically 10% from the measured ones, and within 25% four times in five, though small ones can be far off."}, "notes": ["The gradients are for atoms at rest. Vzz is the tensor's principal value of largest size. A coupling is the size of eQVzz/h, for the isotope's tabulated quadrupole moment Q (Stone, IAEA, INDC(NDS)-0833, 2021).", "Spin–orbit coupling is left out, which can move the gradients at and beside I. In our tests it moved some heavy elements' by next to nothing, and Bi's in Bi₂Se₃ by over half.", "We haven't compared a gradient at Fr with measurement, so the known error doesn't cover it.", "The remaining notes are on the crystal's structure and ground state.", "Nearly all the compounds of Fr from which the hull is built are copies of like elements' compounds, so a missing competing phase is likelier than usual.", "The gap of a halide in r²SCAN is typically 25 to 35% too narrow, by our tests.", "With spin–orbit coupling a gap in r²SCAN is usually too narrow, so it needn't be nearer the real one than the gap without."], "structure": {"cell": {"a": 8.112, "c": 8.378}, "sites": [["Fr", "3a", 0, 0, 0], ["I", "3b", 0, 0, 0.5], ["F", "18f", 0.0487, 0.2182, 0.6413]], "relaxed_in": "r²SCAN", "starting_structure": "a guess, made by putting other elements into another crystal's structure, with its cell estimated from like compounds, by learned potentials and a fit to DFT's volumes"}, "values": {"sites": {"Fr": {"Vzz_1e21_V_per_m2": 9.96, "asymmetry": 0.0}, "I": {"Vzz_1e21_V_per_m2": -0.35, "asymmetry": 0.0, "Vzz_axis": "along c", "isotope": "127I", "quadrupole_coupling_size_MHz": 5.82, "highest_NQR_line_MHz": 1.75}, "F": {"Vzz_1e21_V_per_m2": 13.2, "asymmetry": 0.06}}}, "ground_state": {"method": "r²SCAN", "program": "dft", "energy_above_hull_meV_per_atom": 11, "magnetic_order": "none"}, "notes_on_the_results": {"notes": ["By Löwdin's projections, I's p orbital along the axis of Vzz holds 0.75 electrons, and the two across it 0.75 each on average. These counts move charge from anions to cations, so they compare only between sites with like neighbours, and to about 0.03 electron. In our tests an imbalance of under 0.2 electron followed the gradient poorly."]}, "run_times": {"this_property": ["r²SCAN single point with electric field gradients (8 atoms, 250 k-points): 19 s on 4 vCPUs (Intel Xeon).", "r²SCAN single point (8 atoms, 250 k-points): 23 s on 4 vCPUs (Intel Xeon).", "Together these used 2.8 vCPU-minutes."]}}